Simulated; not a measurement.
{"property": "how strain changes a hop's barrier", "host": "zinc-blende GaSb", "formula": "GaSb", "defect": "an interstitial Mg", "symbol": "Mg_i", "method": "Plane-wave PAW DFT, in a supercell of 256 sites with one k-point away from Γ, Gaussian smearing of 0.01 eV and no symmetry, at 0 K and without vibrations, dispersion or spin–orbit coupling. The starts are the lowest form and the highest saddle of the lowest path for long-range travel that a search with elastic bands had found in r²SCAN, without strain and with an older build. r²SCAN relaxed the atoms to 0.005 eV/Å without strain, and to 0.01 at each strain of the series. The saddle, to twice those forces, came from a minimum-mode search that tested its curvature and order once but not its ends, and was mostly followed by relaxations across that mode and our own Newton steps along it. HSE06 and PBEsol each moved the atoms again, without strain. Each method has its own lattice and elastic constants, and its cutoff's middle is 450 eV in r²SCAN, 390 eV in HSE06 and 390 eV in PBEsol. Each relaxed cell was searched for lower electronic states. A strained one starts from the unstrained structure and magnetic order, so another form may come lower under strain. Dipoles come from the stress less the perfect supercell's, averaged over the defect's own symmetry. Charged formation energies have Kumagai and Oba's correction, with r²SCAN's static permittivity and its slope in the strain. Their dipoles take the band edge's own slope, in place of the program's estimated offset. A barrier is a plain difference of energies.", "known_error": "This kind missed its check against measurements. The main methods missed five measured migration volumes, all small, by 93% of their mean size on average. Only one was in a host with a gap, germanium, where r²SCAN has the right sign but over twice the size. No saddle's anisotropy was checked. A migration volume can depend on the supercell's size, mostly in oxides and Ge. In r²SCAN a larger supercell changed 13 of 77 migration volumes by over 10% and 0.5 Å³, with a median of 19% among those. Ten of them were among the 32 in oxides, and two among the five in Ge.", "definitions": "Strain and stress are positive in tension. The conventional cell's a lies along x and its b in the plane of x and y, and tensors are listed as xx, yy, zz, yz, xz and xy. The elastic dipole is minus the formation energy's slope in the strain, with the atoms' chemical potentials fixed. The relaxation volume is that energy's slope in the pressure, where 1 Å³ is 6.24 meV/GPa. It's the crystal's change of volume at a fixed number of sites. An atom's listed neighbours are only its nearest, and may leave out bonds that are over about a tenth longer. A charged defect's values depend on where its electrons go, and have the Fermi level tied to the valence band's top unless they name the conduction band. Where a strain splits either edge, dipoles and slopes take its mean. The barrier is the saddle's energy over the lowest form's, which needn't lie beside it, and leaves out the defect's formation. The migration dipole is the saddle's less the mean over the lowest form's orientations, and a positive migration volume means that pressure raises the barrier. Under biaxial strain the crystal is a film on the named plane with a free face, and under uniaxial stress a bar along the named direction with free sides, both by linear elasticity. Slopes are for the printed orientation under each equivalent plane or direction. The series takes at each sign the one that lowers the energy most, as if the defect could turn, and does so for the form and the saddle separately, so it gives the easiest copy of this hop, which needn't be enough for long-range travel. The barrier's slopes hold only while a strain splits the lowest form's orientations by less than kT.", "notes": ["This charge needn't be the stable one at a given Fermi level."], "host_crystal": {"space_group": "F-43m", "a_b_c_Å": {"r²SCAN": [6.132, 6.132, 6.132], "HSE06": [6.141, 6.141, 6.141], "PBEsol": [6.111, 6.111, 6.111]}, "volume_per_atom_Å3": {"r²SCAN": 28.82, "HSE06": 28.94, "PBEsol": 28.53}, "bulk_modulus_GPa": {"r²SCAN": 54, "HSE06": 54, "PBEsol": 48}, "elastic_constants_in_r²SCAN_GPa": {"C11": 87, "C12": 37, "C44": 44}, "band_gap_eV": {"r²SCAN": 0.42, "HSE06": 0.73}, "gap_under_pressure_meV_per_GPa": {"r²SCAN": 141.1, "HSE06": 153.1}}, "lowest_form": {"charge": 2, "net_spin_μB": 0, "structure_in_r²SCAN": {"point_group_within_0.04_Å": "-43m", "in_words": "One Mg lies between the sites, with 4 Ga at 2.80 Å and 6 Sb at 3.10 Å.", "nearest_atoms_Å": ["Mg 0.00 0.00 0.00", "Ga -1.62 -1.61 -1.61", "Ga 1.61 1.62 -1.62", "Ga 1.61 -1.61 1.62", "Ga -1.62 1.62 1.61", "Sb 0.00 0.00 3.10", "Sb 0.00 0.00 -3.10", "Sb 0.00 -3.10 0.00", "Sb 3.10 0.00 0.00", "Sb -3.10 0.00 0.00", "Sb 0.00 3.10 0.00"]}, "Bader_charges_and_volumes_in_r²SCAN": "Mg +1.62 e and 6.5 Å³; the perfect host's Ga +0.38 e and 20.9 Å³; the perfect host's Sb -0.38 e and 36.8 Å³", "elastic_dipole_eV": {"r²SCAN": [6.8, 6.8, 6.8, 0.0, 0.0, 0.0], "HSE06": [6.5, 6.5, 6.5, 0.0, 0.0, 0.0]}, "relaxation_volume_Å3": {"r²SCAN": 20.4, "HSE06": 19.5}, "relaxation_volume_with_the_Fermi_level_at_the_conduction_band_Å3": {"r²SCAN": 65.6, "HSE06": 68.5}}, "saddle": {"charge": 2, "net_spin_μB": 0, "structure_in_r²SCAN": {"point_group_within_0.04_Å": "3m", "in_words": "One Mg lies between the sites, with 3 Sb at 2.71 Å and 3 Ga at 2.75 Å.", "nearest_atoms_Å": ["Mg 0.00 0.00 0.00", "Sb 0.90 0.90 2.40", "Sb 0.90 -2.40 -0.90", "Sb -2.40 0.90 -0.90", "Ga -0.77 -0.77 -2.52", "Ga 2.52 -0.77 0.77", "Ga -0.77 2.52 0.77"]}, "Bader_charges_and_volumes_in_r²SCAN": "Mg +1.59 e and 7.1 Å³", "elastic_dipole_eV": {"r²SCAN": [9.7, 9.7, 9.7, 0.9, 0.9, -0.9], "HSE06": [9.3, 9.3, 9.3, 1.0, 1.0, -1.0]}, "relaxation_volume_Å3": {"r²SCAN": 28.9, "HSE06": 28.0}, "relaxation_volume_with_the_Fermi_level_at_the_conduction_band_Å3": {"r²SCAN": 74.1, "HSE06": 77.0}}, "hop": {"largest_moves_between_its_ends": "Mg by (-1.5, -1.5, 1.5) Å", "barrier_eV": {"r²SCAN": 0.66, "HSE06": 0.66, "PBEsol": 0.67}, "migration_dipole_eV": {"r²SCAN": [2.8, 2.8, 2.8, 0.9, 0.9, -0.9], "HSE06": [2.8, 2.8, 2.8, 1.0, 1.0, -1.0], "PBEsol": [2.5, 2.5, 2.5, 1.0, 1.0, -1.0]}, "migration_volume_Å3": {"r²SCAN": 8.5, "HSE06": 8.5, "PBEsol": 8.3}, "slopes_of_the_barrier": {"meV_per_%_of_biaxial_strain": {"(0 0 1), (0 1 0), (1 0 0)": {"r²SCAN": -32, "HSE06": -33, "PBEsol": -26}}, "meV_per_%_of_strain_under_uniaxial_stress": {"[1 1 0], [1 0 -1], [0 1 -1]": {"r²SCAN": -6, "HSE06": -6, "PBEsol": -3}, "[1 -1 0], [0 1 1], [1 0 1]": {"r²SCAN": -25, "HSE06": -26, "PBEsol": -23}}}, "classical_rates_with_an_assumed_prefactor_of_1e13_per_s": {"at_400_°C": {"log10_of_hops_per_s": {"r²SCAN": 8.1, "HSE06": 8.1, "PBEsol": 8.0}, "factor_at_1_GPa_of_pressure": {"r²SCAN": 0.4, "HSE06": 0.4, "PBEsol": 0.41}, "range_of_the_methods_in_decades": 0.1}}}, "agreement_of_the_methods": "Each of the defect's volumes and slopes has 2 to 3 methods. Of the 7 that aren't close to zero, they agree on every sign, and their range is a median 4% of the largest size.", "series_in_r²SCAN": {"hydrostatic_pressure": {"volume_change_%": [-1.5, 0.0, 1.5], "pressure_GPa": [0.83, 0.0, -0.77], "lowest_form": {"mean_distance_from_Mg_to_its_4_nearest_Ga_Å": [2.786, 2.798, 2.81]}, "saddle": {"mean_distance_from_Mg_to_its_3_nearest_Sb_Å": [2.703, 2.712, 2.721]}, "barrier_eV": [0.702, 0.66, 0.617]}, "biaxial_strain_on_(0 0 1)_unless_another_is_named": {"strain_%": [-2.0, -1.0, 0.0, 1.0, 2.0], "stress_GPa": [-1.99, -0.96, 0.0, 0.89, 1.71], "volume_change_per_unit_strain": 1.15, "lowest_form": {"mean_distance_from_Mg_to_its_4_nearest_Ga_Å": [2.78, 2.789, 2.798, 2.808, 2.817]}, "saddle": {"mean_distance_from_Mg_to_its_3_nearest_Sb_Å": [2.699, 2.705, 2.712, 2.719, 2.726]}, "barrier_eV": [0.724, 0.692, 0.66, 0.627, 0.596]}, "uniaxial_stress_along_[1 1 0]_unless_another_is_named": {"strain_%": [-1.0, 0.0, 1.0], "stress_GPa": [-0.92, 0.0, 0.87], "volume_change_per_unit_strain": 0.56, "lowest_form": {"mean_distance_from_Mg_to_its_4_nearest_Ga_Å": [2.794, 2.798, 2.803]}, "saddle": {"direction": ["[1 1 0]", null, "[1 -1 0]"], "mean_distance_from_Mg_to_its_3_nearest_Sb_Å": [2.711, 2.712, 2.718]}, "barrier_eV": [0.665, 0.66, 0.635]}}, "run_times": ["r²SCAN relaxation and search for lower states of the perfect supercell, in the DFT code (256 atoms): 336 s on 32 vCPUs (Intel Xeon).", "r²SCAN relaxation and search for lower states, in the DFT code (257 atoms): 654 s on 32 vCPUs (AMD EPYC 9755).", "r²SCAN relaxations and searches for lower states under strain of the perfect supercell, in the DFT code, 4 runs (256 atoms): 1,083 to 1,959 s each on 32 vCPUs (AMD EPYC 9755).", "r²SCAN relaxations and searches for lower states under strain, in the DFT code (257 atoms): 5,045 s on 32 vCPUs (AMD EPYC 9755).", "r²SCAN saddle search and search for lower states, in the DFT code (257 atoms): 2,809 s on 32 vCPUs (AMD EPYC 9755).", "r²SCAN saddle searches and searches for lower states under strain, in the DFT code (257 atoms): 4,887 s on 32 vCPUs (AMD EPYC 9755).", "HSE06 relaxation and search for lower states of the perfect supercell, in the DFT code (256 atoms): 101 s on one H100.", "HSE06 relaxation and search for lower states, in the DFT code (257 atoms): 107 s on one H100.", "HSE06 saddle search and search for lower states, in the DFT code (257 atoms): 124 s on one H100.", "PBEsol relaxation and search for lower states of the perfect supercell, in the DFT code (256 atoms): 371 s on 32 vCPUs (AMD EPYC 9755).", "PBEsol relaxation and search for lower states, in the DFT code (257 atoms): 459 s on 32 vCPUs (AMD EPYC 9755).", "PBEsol saddle search and search for lower states, in the DFT code (257 atoms): 348 s on 32 vCPUs (Intel Xeon 6975P-C)."]}